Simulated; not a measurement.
{"material": "amorphous Ta₂O₅", "defect": "Gd in place of Ta", "method": "These results are calculated by density functional theory, in the hybrid HSE06 unless a key names another functional. The film is modelled by 6 periodic cells, with no surface, which were chosen from 8 for a low energy and a wide gap. First the learned potential PET-MAD-S 1.6 quenched them from the melt at about 70 K/ps, with springs to keep hot anions from pairing. r²SCAN then aged each by keeping whichever of over 100 local disturbances lowered it, and r²SCAN+rVV10 relaxed it to zero stress. Plain r²SCAN then relaxed its atoms once more. Each site is a random Ta atom of a cell. The film only relaxes about the defect, and isn't melted or annealed with it, so an impurity that was there during growth may be bonded otherwise. Our plane-wave PAW DFT code relaxed each charge at fixed volume and spin, first in r²SCAN (500 eV) from distorted starts and from the neighbouring charges' structures, and then in HSE06 (450 eV) from the best of those, at Γ. Spin–orbit coupling and zero-point motion are left out. Charged cells have Kumagai and Oba's correction, and vertical levels that of Gake et al., both in our own code, with the film's dielectric constants from perturbation theory in r²SCAN, at Γ in one to three of its cells.", "known_error": "In our tests, mostly on vacancies, H and main-group guests in oxides and nitrides, a site's thermodynamic level in HSE06 moved by 0.05 eV in VASP at the same structures (root mean square), by 0.2 in a cell four times as large, and by 0.2 with 60% more starts, which moved a mean of six sites by 0.1. Most hardly moved, and a few by 1 eV or more. Those starts moved HSE06's vertical levels by 0.4 eV, and formation energies in both HSE06 and r²SCAN by 0.2, apart from two sites in Si₃N₄. Where we compared them, HSE06's gaps of such cells lay from about 1.5 eV under measured ones (SiO₂ and AlN) to about 1 over (Nb₂O₅), so whether a level near an edge is in a real film's gap isn't settled.", "check_against_measurements": "In HSE06, eleven vertical levels in amorphous oxides were 0.9 eV from measured absorption, photoemission and detrapping energies (root mean square), which misses our bar of 0.6, though an absorption also has the attraction that these leave out. The error in a change was 1.2 eV, against 2.1 for predicting none. HSE06's thermodynamic levels in two silicate glasses failed against redox potentials in melts: under 80% of pairs were in order, and changes were worse than predicting none. A melt compensates each charge and these cells don't, and the errors follow the defect's charge, by about 1 eV for each unit.", "warnings": ["Where a relaxed state has an unpaired hole on the film's anions, its spin was only tried parallel to the 4f shell's."], "definitions": "A level is the Fermi level at which two relaxed charges are equal in energy, whatever barrier lies between them. A vertical level keeps the atoms of its first charge, and has no attraction between electron and hole. Each method's edges are its own highest filled and lowest empty levels of the same cell with nothing added. They can be tail states, and they and the film's own traps can lie on the miscoordinated atoms that a fast quench leaves. U is the level at which a charge gains an electron less that at which it loses one. It is given only at sites where every carrier is on or beside the defect, and the spin on the Gd changes in both steps with no bond between anions made or broken, so its mean needn't be the difference of the mean levels. A carrier counts as spread if under about half of it lies in a sphere of 15 atoms' volume. So small a cell can't hold a shallow, hydrogen-like state. A state with no unpaired electron is spin-restricted. Each method has its own state of each charge, which is the lowest that it found, except that one with a spread carrier has to be 0.7 eV lower to count, and one with a carrier trapped elsewhere 0.5 eV. Charges that weren't tried can be lower, as the film itself can trap further carriers. A bond is any contact within 0.45 Å of the covalent radii's sum that no third atom bridges at over 80°. Formation energies have the Fermi level at the method's own valence edge, and exchange atoms with hcp Gd and bcc Ta. They leave out what the glass itself gained, where undoing the defect shows a gain. If the Gd held all the change, its formal valence would be the charge plus 5. An atom's spin or share is that in its Voronoi cell.", "charges_tried": ["0", "−1", "−2"], "site": "3 of 6", "place_angstrom": [9.15, 4.9, 10.83], "bonds_of_the_Ta_that_was_there_in_r2scan": "O at 1.78, O at 2.02, O at 2.04, O at 2.04, O at 2.06, O at 2.15, O at 2.50 Å", "the_host_cells_atoms_by_number_of_bonds_in_r2scan": {"O": {"2": 53, "3": 22}, "Ta": {"5": 11, "6": 16, "7": 3}}, "structure_before_relaxing_made_from_the_r2scan_host": {"lattice_angstrom": [[11.624, -0.407, 0.183], [-0.397, 11.579, -0.076], [0.184, -0.077, 10.814]], "positions_angstrom": {"O1": [2.91, 5.74, 5.23], "O2": [9.47, 3.87, 9.41], "O3": [9.46, 6.57, 5.04], "O4": [4.05, 11.35, 11.11], "O5": [1.87, 8.79, 4.01], "O6": [4.8, 4.68, 3.79], "O7": [8.58, 9.22, 6.25], "O8": [9.9, 10.97, 2.96], "O9": [0.18, 5.49, 5.6], "O10": [2.19, 9.93, 1.69], "O11": [-0.23, 8.32, 6.18], "O12": [9.39, 3.57, 1.46], "O13": [-0.16, 4.14, 3.32], "O14": [2.23, 11.22, 5.72], "O15": [3.24, 1.93, 1.43], "O16": [4.48, 6.99, 6.96], "O17": [4.44, 8.81, 9.88], "O18": [5.48, 8.97, 5.09], "O19": [1.56, 3.87, 1.14], "O20": [4.92, 6.21, 9.63], "O21": [5.24, 0.93, 8.6], "O22": [9.74, 9.31, 0.92], "O23": [8.48, 1.84, 3.33], "O24": [10.16, 2.31, 7.24], "O25": [7.59, 8.34, 3.46], "O26": [4.18, 1.59, 3.75], "O27": [10.09, -0.37, 7.92], "O28": [4.41, 3.44, 9.27], "O29": [1.49, 6.33, 2.96], "O30": [11.2, 1.51, 1.53], "O31": [-0.09, 6.08, 8.19], "O32": [5.13, 4.33, 6.66], "O33": [-0.27, 8.4, 2.58], "O34": [5.94, 2.55, 2.35], "O35": [7.23, 10.84, 2.43], "O36": [6.73, 3.68, 8.77], "O37": [1.76, 13.21, -1.05], "O38": [2.32, 7.27, 9.05], "O39": [6.88, 7.98, 7.79], "O40": [6.9, 8.16, 10.64], "O41": [7.65, 4.67, 3.51], "O42": [7.25, 4.02, 0.59], "O43": [9.58, 0.05, 10.85], "O44": [4.47, 10.83, 3.06], "O45": [11.07, 4.9, 0.4], "O46": [9.02, 6.4, 2.07], "O47": [0.69, 7.58, 11.17], "O48": [9.08, 4.74, 6.98], "O49": [2.39, 8.75, 6.8], "O50": [6.99, 10.84, 4.9], "O51": [8.37, 1.56, 9.04], "O52": [4.29, 4.05, 0.85], "O53": [3.9, 2.04, 6.41], "O54": [9.53, 7.35, 7.84], "O55": [-0.35, 10.74, 5.89], "O56": [5.95, 5.96, 11.87], "O57": [0.88, 0.93, 7.91], "O58": [3.18, -1.08, 8.9], "O59": [7.08, 11.04, 7.51], "O60": [3.07, 7.34, 1.13], "O61": [5.25, 8.53, 2.11], "O62": [0.72, -0.31, 0.19], "O63": [7.61, 5.75, 9.79], "O64": [0.04, 9.92, 8.49], "O65": [0.96, 2.04, 5.49], "O66": [4.92, 9.73, 7.63], "O67": [6.52, 6.42, 5.03], "O68": [2.02, 0.41, 3.39], "O69": [6.92, -0.78, 10.13], "O70": [1.96, 4.55, 9.61], "O71": [7.03, 2.34, 6.74], "O72": [9.84, 0.5, 5.37], "O73": [8.9, 9.35, 9.11], "O74": [9.72, 6.78, 10.38], "O75": [2.49, 3.43, 3.85], "Ta76": [10.29, 7.63, 1.27], "Ta77": [10.3, 11.22, 1.13], "Ta78": [0.98, 6.12, 9.67], "Ta79": [8.75, 0.09, 3.91], "Ta80": [5.81, 4.73, 10.26], "Ta81": [4.82, 5.68, 5.52], "Ta82": [10.14, 9.24, 7.38], "Ta83": [10.43, 6.03, 6.7], "Ta84": [1.26, 9.54, 5.57], "Ta85": [11.37, 3.35, 1.74], "Ta86": [1.44, 5.05, 4.26], "Ta87": [5.32, 2.56, 7.62], "Ta88": [5.12, -0.74, 9.55], "Ta89": [1.64, 8.18, 2.1], "Ta90": [2.95, 3.08, 10.59], "Ta91": [7.98, 7.63, 9.27], "Ta92": [4.91, 7.6, 0.51], "Ta93": [6.03, 9.7, 3.36], "Ta94": [8.53, -0.27, 9.2], "Ta95": [7.65, 3.27, 2.39], "Ta96": [1.54, -0.26, 9.19], "Ta97": [6.67, 9.5, 6.53], "Ta98": [4.18, 3.25, 2.73], "Ta99": [2.67, 1.37, 5.02], "Ta100": [3.47, 0.06, 2.2], "Ta101": [11.16, 0.83, 6.7], "Ta102": [8.04, 6.6, 3.88], "Ta103": [8.47, 3.08, 7.84], "Ta104": [3.69, 8.22, 8.07], "Gd105": [9.15, 4.9, 10.83]}}, "gap_in_hse06_ev": 4.79, "gap_in_r2scan_ev": 3.71, "levels": [{"charges": "0/−1", "above_valence_edge_in_hse06_ev": 2.02, "below_conduction_edge_in_hse06_ev": 2.77, "above_valence_edge_in_r2scan_ev": 1.07, "notes_on_hse06": ["Here the spin changes on the atoms beside the Gd, and hardly on the Gd itself."]}, {"charges": "−1/−2", "above_valence_edge_in_hse06_ev": 1.25, "below_conduction_edge_in_hse06_ev": 3.54, "above_valence_edge_in_r2scan_ev": 0.55, "notes_on_hse06": ["Here the spin changes on the atoms beside the Gd, and hardly on the Gd itself."]}, {"charges": "0/−2", "above_valence_edge_in_hse06_ev": 1.63, "below_conduction_edge_in_hse06_ev": 3.16, "above_valence_edge_in_r2scan_ev": 0.81}], "vertical_levels": [{"from_charge": "−1", "to_charge": "−2", "above_valence_edge_in_hse06_ev": 3.05, "below_conduction_edge_in_hse06_ev": 1.75}], "states_in_hse06": [{"charge": "0", "unpaired_electrons": 7, "carriers": "on or beside the defect", "lowest_of_the_charges_tried_at_fermi_levels": "below 1.63 eV", "formation_energy_in_r2scan_ev": 2.7, "bonds_of_the_added_Gd": "O at 2.28, O at 2.28, O at 2.29, O at 2.29, O at 2.29, O at 2.30, O at 2.96 Å", "new_bonds_between_anions": ["O2–O51 at 1.42 Å"], "atoms_with_most_spin": [{"atom": "Gd105", "spin": 6.98}], "other_minima": [{"uncorrected_energy_over_this_in_hse06_ev": 0.97, "unpaired_electrons": 9, "carriers": "some trapped elsewhere in the film"}, {"uncorrected_energy_over_this_in_hse06_ev": 1.12, "unpaired_electrons": 7, "carriers": "some trapped elsewhere in the film"}], "unpaired_electrons_tried_in_either_method": [7, 9], "starts": {"HSE06": 3, "r²SCAN": 26}, "largest_force_ev_per_angstrom": 0.016, "relaxed_positions_of_atoms_that_moved_over_0.15_angstrom": {"O2": [9.26, 2.68, 9.34], "O3": [9.45, 6.45, 5.21], "O8": [9.83, 11.14, 2.86], "O24": [9.97, 2.25, 6.89], "O31": [-0.21, 5.99, 8.39], "O33": [-0.18, 8.64, 2.49], "O36": [6.74, 3.63, 8.61], "O41": [7.65, 4.79, 3.31], "O42": [7.15, 3.89, 0.46], "O43": [9.57, 0.21, 10.77], "O45": [11.26, 4.78, 0.38], "O46": [9.22, 6.6, 2.3], "O48": [9.11, 4.76, 7.29], "O58": [3.18, -0.89, 8.89], "O63": [7.48, 5.76, 9.52], "O71": [6.9, 2.26, 6.56], "O72": [9.81, 0.28, 5.3], "O74": [9.6, 6.95, 10.44], "Ta95": [7.65, 3.34, 2.25], "Ta101": [11.1, 0.74, 6.59], "Ta103": [8.35, 3.03, 7.52], "Ta104": [3.82, 8.09, 8.1], "Gd105": [9.28, 4.68, 10.42]}}, {"charge": "−1", "unpaired_electrons": 8, "carriers": "on or beside the defect", "formation_energy_in_r2scan_ev": 3.77, "correction_included_in_hse06_ev": -0.01, "bonds_of_the_added_Gd": "O at 2.23, O at 2.24, O at 2.26, O at 2.27, O at 2.28, O at 2.32, O at 2.61 Å", "atoms_with_most_spin": [{"atom": "Gd105", "spin": 6.97}, {"atom": "O2", "spin": 0.85, "from_the_added_atom_angstrom": 2.2, "bonds": "Ta at 2.01, Gd at 2.23 Å"}, {"atom": "O51", "spin": 0.12, "from_the_added_atom_angstrom": 3.9, "bonds": "Ta at 1.88, Ta at 1.93 Å"}], "other_minima": [{"uncorrected_energy_over_this_in_hse06_ev": 0.06, "unpaired_electrons": 8, "carriers": "some trapped elsewhere in the film"}], "unpaired_electrons_tried_in_either_method": [8], "starts": {"HSE06": 3, "r²SCAN": 11}, "largest_force_ev_per_angstrom": 0.026, "relaxed_positions_of_atoms_that_moved_over_0.15_angstrom": {"O2": [9.61, 3.49, 9.25], "O8": [9.86, 11.24, 2.88], "O12": [9.43, 3.41, 1.6], "O22": [9.71, 9.45, 1.0], "O23": [8.28, 1.86, 3.47], "O24": [10.02, 2.26, 6.92], "O30": [11.35, 1.57, 1.38], "O31": [-0.16, 6.06, 8.34], "O33": [-0.2, 8.59, 2.56], "O41": [7.64, 4.77, 3.3], "O42": [7.11, 3.83, 0.53], "O45": [11.25, 4.88, 0.48], "O46": [9.18, 6.53, 2.17], "O58": [3.17, -0.92, 8.89], "O63": [7.5, 5.79, 9.58], "O72": [9.8, 0.28, 5.34], "O74": [9.65, 7.09, 10.41], "Ta103": [8.44, 3.03, 7.68]}}, {"charge": "−2", "unpaired_electrons": 7, "carriers": "on or beside the defect", "lowest_of_the_charges_tried_at_fermi_levels": "above 1.63 eV", "formation_energy_in_r2scan_ev": 4.33, "correction_included_in_hse06_ev": 0.1, "bonds_of_the_added_Gd": "O at 2.10, O at 2.25, O at 2.27, O at 2.29, O at 2.29, O at 2.33, O at 2.57 Å", "atoms_with_most_spin": [{"atom": "Gd105", "spin": 6.96}], "unpaired_electrons_tried_in_either_method": [7], "starts": {"HSE06": 2, "r²SCAN": 10}, "largest_force_ev_per_angstrom": 0.043, "relaxed_positions_of_atoms_that_moved_over_0.15_angstrom": {"O2": [9.52, 3.71, 9.31], "O8": [9.85, 11.23, 2.9], "O12": [9.42, 3.41, 1.63], "O22": [9.66, 9.46, 1.0], "O23": [8.27, 1.87, 3.51], "O30": [11.33, 1.56, 1.4], "O33": [-0.2, 8.65, 2.52], "O41": [7.64, 4.8, 3.3], "O42": [7.08, 3.81, 0.57], "O45": [11.24, 4.88, 0.48], "O46": [9.19, 6.57, 2.18], "O51": [8.29, 1.5, 8.91], "O63": [7.48, 5.79, 9.59], "O74": [9.67, 7.1, 10.39], "Ta76": [10.3, 7.79, 1.24]}}]}